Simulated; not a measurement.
{"formula": "Ba3SrSi8O8N8", "space_group": "P1", "property": "Bader charges", "method": {"name": "r²SCAN, with Bader's analysis of the density", "program": "our DFT code", "known_error": "In our tests on over 100 crystals, our DFT code's and VASP's mean charges of an element differed by 0.01 e in the median, and by about 0.3 e at most, in perchlorates, where our DFT code's match a calculation with all the electrons."}, "notes": ["A Bader charge is not an oxidation state: in a salt it's usually smaller, and in an alloy it also counts how the atoms share the space.", "Our own script averages the atoms' charges, and gives any maximum of the density on a bond between two like atoms of a non-metal or metalloid to those atoms.", "The remaining notes are on the crystal's structure and ground state.", "The gap in r²SCAN is typically 20 to 30% too narrow, by our tests."], "structure": {"cell": {"a": 4.805, "b": 5.502, "c": 14.326, "alpha": 88.92, "beta": 89.24, "gamma": 90.03}, "sites": [["Ba", "1a", 0, 0, 0], ["Ba", "1a", 0.0043, 0.5052, 0.4449], ["Ba", "1a", 0.5022, 0.9864, 0.4973], ["Sr", "1a", 0.4815, 0.4734, 0.9388], ["Si", "1a", 0.4417, 0.9837, 0.7758], ["Si", "1a", 0.4461, 0.4908, 0.672], ["Si", "1a", 0.4679, 0.2013, 0.1717], ["Si", "1a", 0.4668, 0.6947, 0.2652], ["Si", "1a", 0.9642, 0.9992, 0.2714], ["Si", "1a", 0.9709, 0.5023, 0.1678], ["Si", "1a", 0.9436, 0.2961, 0.7708], ["Si", "1a", 0.9473, 0.7995, 0.6767], ["O", "1a", 0.0059, 0.0434, 0.3813], ["O", "1a", -0.0123, 0.3685, 0.878], ["O", "1a", 0, 0.8746, 0.5687], ["O", "1a", 0.0348, 0.5503, 0.0585], ["O", "1a", 0.508, 0.1465, 0.0623], ["O", "1a", 0.508, 0.6224, 0.3739], ["O", "1a", 0.4889, 0.913, 0.8842], ["O", "1a", 0.5048, 0.4409, 0.563], ["N", "1a", 0.1136, 0.7202, 0.2409], ["N", "1a", 0.0909, 0.0127, 0.7499], ["N", "1a", 0.1162, 0.2221, 0.1998], ["N", "1a", 0.0933, 0.5143, 0.6971], ["N", "1a", 0.5877, 0.2713, 0.7485], ["N", "1a", 0.5914, 0.7731, 0.7002], ["N", "1a", 0.6164, 0.9776, 0.242], ["N", "1a", 0.619, 0.4806, 0.1941]], "relaxed_in": "r²SCAN", "starting_structure": "a calculated one from the Materials Project"}, "values": {"mean_charges_e": {"Ba": 1.62, "Sr": 1.66, "Si": 3.23, "O": -1.62, "N": -2.42}, "mean_basin_volumes_Å3": {"Ba": 24.2, "Sr": 18.2, "Si": 3.1, "O": 16.5, "N": 16.4}}, "ground_state": {"method": "r²SCAN", "program": "our DFT code", "energy_above_hull_meV_per_atom": 3, "magnetic_order": "none"}, "run_times": {"this_property": ["Our DFT code, r²SCAN single point with Bader charges (28 atoms, 100 k-points): 48 s on 16 vCPUs (Intel Xeon)."]}}